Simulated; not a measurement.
{"film": "amorphous In–Ga–Zn oxide (In:Ga:Zn = 1:3:2)", "defect": "two H in an oxygen vacancy", "method": "Plane-wave PAW DFT in VASP 6.6.1, with the potentials In_d, Ga_d_GW, Zn, O and H, at 450 eV, in a periodic amorphous cell of about 72 metal atoms, made self-consistent at the one k-point (¼, ¼, ¼). Each run begins with a rough one in PBEsol, which in a charged cell gives a BRMIX warning, as it starts from neutral atoms. Every run is a single point at a structure that r²SCAN relaxed in our DFT code, in a cell that a learned potential had quenched. A defect's structure is a minimum from a search about one site. It needn't be the lowest there, nor its charge the stable one. The cell has one defect for about 100 O, and a uniform background cancels any charge. Its O are matched to the perfect film's by the least movement, which also names any vacant site, and a distance from the defect is from the nearest of that site and its H. r²SCAN and LAK are meta-GGAs, and HSE06 is a screened hybrid. A shift is a core electron's binding energy, as XPS sees it, less its element's mean in the perfect cell. An initial-state shift has no hole, and is that of the depth of r²SCAN's 1s level, for the metals too. A shift with the hole comes from the cost in total energy of taking an electron from one atom's O 1s, In 3d, Ga 2p or Zn 2p shell and out of the cell, while the valence electrons relax, without spin, and the atoms and the other core electrons are held. That cost less the 1s level's depth is set against its mean over eight O, or two atoms of that metal, drawn at random from the perfect cell, and the difference is added to the initial-state shift. A defect's cell is aligned with the perfect one on the levels of the half of the atoms that lie furthest from the defect. The atoms described are any hydroxyl's O, the nearest metal to any H on metal and, where electrons are trapped, the nearby metal or pair of metals whose spheres gain most s electrons in r²SCAN. Beside an H, those must also match the metals that hold the electrons in our DFT code. If that leaves no O or no metal, the most changed one is added, which is that within 4 Å whose 1s level the defect moves most, up or down. In, Ga and Zn count as bonded to O within 2.65, 2.35 and 2.5 Å, and to H within 2.45, 2.2 and 2.25, and H to O within 1.3.", "film's_making": "The film is modelled by 8 cubic, periodic and stoichiometric cells of 168 atoms, with no surface and no hydrogen of their own. A learned potential cooled each from a melt, at 10 K/ps from 1,900 to 700 K, at no pressure. r²SCAN relaxed the cells to zero pressure, though a cube keeps a shear stress of about 1 GPa, and aged them: it put a vacancy (neutral, and +2) or a proton at each O, or a hydride beside each metal atom, relaxed, undid that and relaxed again, and kept any form that was over 0.04 eV lower with no O–O or metal–metal bond. A wider search can still find lower ones. A sputtered or ALD film isn't made so, and its structure may differ.", "known_errors": "An initial-state shift can have the wrong sign beside a defect: in our first 450 or so defects, r²SCAN's hole added 0.4 to 1.0 eV at a hydroxyl, and took 0.3 to 1.0 eV from a metal with trapped electrons, 0.2 ± 0.1 from a hydride's metal and 0.1 ± 0.2 from an O beside a vacancy. Beside a charged defect that was alone, with no free carriers, the shifts would be roughly 0.2 eV higher for each positive charge and lower for each negative one, which can be 100% of them, and that isn't added. The few drawn atoms leave the zero of the shifts with a hole unsure by about 0.04 eV, or 8% of a shift of 0.5 eV. In five defects' cells, a cutoff of 600 eV or four k-points moved r²SCAN's shifts by at most 0.01 eV, or 2% of their mean size. Between gases, such shifts were within about 5% of those of PySCF with all electrons, though each metal had only two or three gases. No larger cell was tried, and no second code has repeated a film.", "lab_check": "Against hydroxyls' measured O 1s shifts in eight crystalline hydroxides and oxyhydroxides, r²SCAN's were 14% (0.16 eV) off on average, mostly too small, which passes our bar of 25%. LAK's and HSE06's were 12% off. In amorphous InGaZnO₄, ZnGa₂O₄ and ZnAl₂O₄, seven separations of O 1s from a metal's line, less the same in that metal's own oxide, were 92% (0.23 eV) off in r²SCAN, which misses that bar, though the sources themselves scatter by 0.1 to 0.3 eV. The shifts of metal–metal bonds in GaSe and InSe had the right sign and were 33% too small, but are too few for a test. No shift at a vacancy or a hydride was checked.", "series": "XPS shifts: pairs of H in oxygen vacancies in amorphous In–Ga–Zn oxide (In:Ga:Zn = 1:3:2)", "cell": {"name": "cell 4, site 145", "atoms_with_no_defect": "In12 Ga36 Zn24 O96", "side_Å": 12.92, "film's_density_g/cm³": 5.48}, "charge": "+2", "hydrogen_is": "one H on metal and a hydroxyl", "metals_about_the_vacant_site_in_the_perfect_film": "In2Ga", "atoms_within_4_Å_of_the_defect_or_described_below,_by_their_numbers_in_this_cell,_xyz_in_Å": "the vacant site: -0.08 -0.16 0.06; H 167: 0.00 0.00 0.00; H 168: -2.91 -0.19 0.51; O 113: -3.09 -1.10 0.87; O 125: -2.66 1.27 -0.17; Ga 46: 0.99 0.50 1.43; In 1: -0.60 1.63 -0.99; In 4: 0.75 -1.89 -1.07; Ga 24: -2.47 -2.30 -0.45; O 122: -0.42 1.93 1.36; O 108: 2.34 -0.37 0.35; O 123: -1.23 -1.55 -1.59; Ga 16: -2.24 1.95 1.55; Ga 35: -4.80 -1.17 1.83; Ga 20: -4.33 1.52 -0.97; O 128: -2.88 0.97 2.93; O 86: -5.24 -0.07 -1.22; O 112: 1.64 2.08 -1.31; O 106: -5.56 0.52 1.74; Ga 38: 2.69 0.51 -1.38; O 158: 1.04 -0.60 2.89; O 95: 1.82 -0.74 -2.39; O 148: -0.79 0.84 -2.93; O 117: -3.78 -2.85 -1.51; O 116: 2.05 2.08 1.85; Ga 37: -2.64 -0.49 4.00; O 153: 1.41 -3.38 0.11; O 89: -5.09 -2.91 1.31; O 77: -1.66 -3.54 0.60; Zn 65: -2.39 -3.25 2.29; O 98: -1.59 -1.88 3.42; O 149: -4.31 -1.24 3.69; Ga 44: -1.55 -0.85 -3.28; O 144: -3.40 3.33 1.82; In 11: -4.80 1.98 3.14; O 102: -1.05 3.58 -1.35", "atoms": [{"line": "O 1s of atom 113", "is": "a hydroxyl's O", "neighbours_(and_how_many_O_each_metal_has)": "Ga at 1.90 Å (4 O), Ga at 1.96 Å (4 O); H at 0.995 Å", "from_the_defect_Å": 0.99, "in_the_perfect_film": "Ga at 1.85 Å (4 O), Ga at 1.85 Å (4 O), Zn at 2.06 Å (4 O)", "moved_from_there_Å": 0.36, "initial-state_shift_in_r²SCAN_eV": 0.91, "of_which_the_change_from_the_perfect_film_eV": 1.47, "shift_with_the_hole_eV": {"r²SCAN": 1.47, "LAK": 1.6, "HSE06": 1.48}}, {"line": "Ga 2p of atom 46", "is": "the nearest metal to an H on metal", "neighbours": "O at 1.83, 1.93, 1.95 and 2.01 Å; H at 1.81 Å; nearest metal Zn at 2.89 Å", "from_the_defect_Å": 1.81, "in_the_perfect_film": "O at 1.85, 1.85, 1.96, 1.99 and 2.07 Å; nearest metal Zn at 2.88 Å", "moved_from_there_Å": 0.05, "initial-state_shift_in_r²SCAN_eV": 1.02, "of_which_the_change_from_the_perfect_film_eV": 0.81, "shift_with_the_hole_eV": {"r²SCAN": 0.83, "LAK": 0.89, "HSE06": 0.9}}], "other_atoms_within_4_Å": {"columns": "the atom (and its neighbours), its distance from the defect in Å, its initial-state shift in r²SCAN, and the change in that from the perfect film, in eV", "rows": ["O 125 (InGa2) 1.63 0.77 0.65", "In 1 (5 O and 1 H, was 6 O) 2.00 0.87 0.67", "In 4 (5 O and 1 H, was 5 O) 2.23 0.68 0.76", "Ga 24 (4 O) 2.37 0.01 0.53", "O 122 (InGa2Zn) 2.40 0.86 0.68", "O 108 (InGa3, was Ga3) 2.40 0.74 0.64", "O 123 (InGa2) 2.45 0.75 0.70", "Ga 16 (4 O) 2.47 0.33 0.40", "Ga 35 (4 O) 2.50 0.44 0.53", "Ga 20 (4 O) 2.67 0.21 0.20", "O 128 (InGa2) 2.68 0.20 0.18", "O 86 (In2Ga) 2.90 -0.38 0.12", "O 112 (InGa2Zn) 2.95 1.18 0.20", "O 106 (In2Ga) 3.00 0.19 0.17", "Ga 38 (4 O) 3.06 0.26 0.28", "O 158 (Ga2Zn) 3.08 0.50 0.16", "O 95 (InGaZn) 3.09 -0.05 0.32", "O 148 (InGa2) 3.15 0.58 0.19", "O 117 (In2Ga) 3.45 -0.34 0.30", "O 116 (Ga2Zn2) 3.46 0.89 0.21", "Ga 37 (4 O) 3.51 0.16 0.14", "O 153 (InZn3) 3.55 0.04 0.27", "O 89 (InGaZn) 3.58 -0.16 0.43", "O 77 (GaZn2) 3.58 0.27 0.69", "Zn 65 (3 O, was 4 O) 3.59 0.96 0.80", "O 98 (Ga2Zn) 3.62 0.52 0.17", "O 149 (Ga2Zn) 3.63 0.21 0.22", "Ga 44 (4 O) 3.71 0.19 0.27", "O 144 (InGa2) 3.78 0.19 0.22", "In 11 (6 O) 3.89 0.74 0.11", "O 102 (In2Zn) 3.97 -0.18 0.11"]}, "initial-state_shifts_in_r²SCAN_of_the_cell's_94_O_other_than_a_hydroxyl's": {"mean_change_from_the_perfect_film_of_the_20_within_4_Å_eV": 0.33, "greatest_eV": {"here": 1.18, "at_the_same_sites_in_the_perfect_film": 0.98}, "number_over_+0.8_eV": {"here": 4, "at_the_same_sites_in_the_perfect_film": 1}}, "rough_addition_to_the_shifts_beside_the_defect_if_it_were_alone,_with_no_background_or_free_carriers,_as_a_point_charge_in_the_film's_calculated_static_permittivity_eV": 0.46, "mean_seconds_for_one_hole_on_16_vCPUs,_with_the_last_two_starting_from_r²SCAN's_orbitals": {"the start in PBEsol": 358, "r²SCAN": 588, "LAK": 572, "HSE06": 3678}, "run_times": ["r²SCAN ground state, with core levels and field gradients, in VASP, 2 runs (168 to 169 atoms): 820 to 841 s each on 16 vCPUs (Intel Xeon).", "single points with a core hole in r²SCAN, then LAK, then HSE06, in VASP, 2 runs (169 atoms): 3,650 to 6,749 s each on 16 vCPUs (AMD EPYC, Intel Xeon).", "LAK ground state, with core levels and field gradients, in VASP (169 atoms): 1,056 s on 16 vCPUs (AMD EPYC).", "HSE06 ground state, with core levels and field gradients, in VASP (169 atoms): 2,562 s on 16 vCPUs (Intel Xeon)."]}